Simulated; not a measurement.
{"formula": "SrInGe", "space_group": "Pnma", "property": "electric field gradients and quadrupole couplings", "method": {"name": "r²SCAN", "program": "dft", "known_error": "In our tests on 74 crystals, 83 quadrupole couplings of various elements lay typically 10% from the measured ones, and within 25% four times in five, though small ones can be far off."}, "notes": ["The gradients are for atoms at rest. Vzz is the tensor's principal value of largest size. A coupling is the size of eQVzz/h, for the isotope's tabulated quadrupole moment Q (Stone, IAEA, INDC(NDS)-0833, 2021).", "Spin–orbit coupling is left out, which can move the gradients at and beside In. In our tests it moved some heavy elements' by next to nothing, and Bi's in Bi₂Se₃ by over half."], "caution": "Some of these results are doubtful; see the notes after them.", "structure": {"cell": {"a": 7.613, "b": 4.431, "c": 9.691}, "sites": [["Sr", "4c", 0.0172, 0.25, 0.1846], ["In", "4c", 0.1492, 0.25, 0.5694], ["Ge", "4c", 0.2738, 0.25, 0.9029]], "relaxed_in": "r²SCAN", "starting_structure": "a calculated one from the Alexandria database"}, "values": {"sites": {"Sr": {"Vzz_1e21_V_per_m2": 1.39, "asymmetry": 0.96, "isotope": "87Sr", "quadrupole_coupling_size_MHz": 10.3, "highest_NQR_line_MHz": 1.57}, "In": {"Vzz_1e21_V_per_m2": 5.29, "asymmetry": 0.74, "Vzz_axis": "at 72° to its shortest bond (to Ge)", "isotope": "115In", "quadrupole_coupling_size_MHz": 98.7, "highest_NQR_line_MHz": 15.7}, "Ge": {"Vzz_1e21_V_per_m2": 8.37, "asymmetry": 0.25, "isotope": "73Ge", "quadrupole_coupling_size_MHz": 39.7, "highest_NQR_line_MHz": 6.58}}}, "ground_state": {"method": "r²SCAN", "program": "dft", "energy_above_hull_meV_per_atom": 40, "magnetic_order": "none"}, "notes_on_the_results": {"notes": ["By Löwdin's projections, In's p orbital along the axis of Vzz holds 0.62 electrons, and the two across it 0.64 each on average. These counts move charge from anions to cations, so they compare only between sites with like neighbours, and to about 0.03 electron. In our tests an imbalance of under 0.2 electron followed the gradient poorly.", "At Sr and Ge, a coarser mesh of k-points may change the gradient by up to a quarter, or by 0.04 × 10²¹ V/m² where it is small.", "Where the asymmetry is near 1, Vzz's sign and axis say little.", "The remaining notes are on the crystal's structure and ground state.", "Another structure of this formula, one built by analogy with a form of SrGaGe, in space group P6_3/mmc, lies 24 meV per atom below the crystal."]}, "run_times": {"this_property": ["r²SCAN single point with electric field gradients, 2 runs (12 atoms): 18 s (280 k-points) and 31 s (600 k-points) on 16 vCPUs (Intel Xeon).", "r²SCAN single point (12 atoms, 280 k-points): 23 s on 16 vCPUs (Intel Xeon).", "Together these used 19 vCPU-minutes."]}}